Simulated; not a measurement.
{"series": "The size of Ni on a site of Si in metals", "what_changes": "the host", "about": "These values are gathered from the members' own records, and the series may have further members that aren't given here. A pair of members is compared in the methods that have both. The methods disagree on it if two put it in opposite orders, each by more than any stated margin, and it's otherwise too close to tell if one is within that margin. Signs are counted likewise. A percentage is null where the mean size is within the margin. Agreement between methods doesn't show that they're right.", "quantities": [{"quantity": "the relaxation volume, in Å³", "methods_and_checks": ["Plane-wave PAW DFT, from supercells' stresses, with each method on its own lattice. On about 4×4×4 k-points the main method (PBEsol, or RPBE in Fe, Co and Ni) missed 63 measured volumes of solutes and vacancies in elemental metals by just over 25% of their mean size on average, with every clear sign right, which narrowly fails a mark that was set beforehand. It was worst in iron and for both vacancies that were checked, whose contractions came out about twice the measured ones. No compound was checked. The series' departures from straight lines depend on the k-mesh, and are unsure."], "members": [{"member": "fluorite-type NiSi2", "PBEsol": -7.5, "r²SCAN": -7.5, "RPBE": -7.1}, {"member": "orthorhombic NiSi", "PBEsol": -1.3, "r²SCAN": -1.0, "RPBE": -0.5}], "agreement": {"margin": 0.7, "all methods": {"on_each_member's_sign": {"agree": 1, "disagree": 0, "too_close_to_tell": 1}, "on_each_pair's_order": {"agree": 1, "disagree": 0}}, "r²SCAN against PBEsol": {"on_each_member's_sign": {"agree": 2, "disagree": 0}, "on_each_pair's_order": {"agree": 1, "disagree": 0}, "mean_difference": 0.15, "mean_absolute_difference_as_percent_of_the_mean_size": 3.4, "mean_absolute_difference_in_changes_between_members_as_percent_of_their_mean_size": 4.8}, "RPBE against PBEsol": {"on_each_member's_sign": {"agree": 1, "disagree": 0, "too_close_to_tell": 1}, "on_each_pair's_order": {"agree": 1, "disagree": 0}, "mean_difference": 0.6, "mean_absolute_difference_as_percent_of_the_mean_size": 13.6, "mean_absolute_difference_in_changes_between_members_as_percent_of_their_mean_size": 6.5}}}]}